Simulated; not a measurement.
{"formula": "Ti2CuSb3", "space_group": "P-4m2", "property": "phonon-limited electrical resistivity", "method": {"name": "An attempt at harmonic phonons and their coupling to each spin's electrons by linear response in PBEsol, without spin–orbit coupling", "program": "dft", "known_error": "It leaves out magnons and disorder of the spins, and in our tests it gave 0.24 to 0.79 times the measured resistivities of seven magnets that are ordered at 300 K, and Fe's current a polarisation of 21%, against 77% measured in a film (arXiv:2412.20531)."}, "notes": ["It's in PBEsol since we don't run r²SCAN's linear response on magnets."], "caution": "The crystal's structure or ground state is in some doubt; see the notes after the results.", "structure": {"cell": {"a": 3.782, "c": 8.285}, "sites": [["Ti", "2g", 0, 0.5, 0.2631], ["Cu", "1a", 0, 0, 0], ["Sb", "1b", 0.5, 0.5, 0], ["Sb", "2g", 0, 0.5, 0.6249]], "relaxed_in": "r²SCAN", "starting_structure": "a calculated one from the Materials Project"}, "values": {"resistivity_300K_microohm_cm": null}, "ground_state": {"method": "r²SCAN", "program": "dft", "energy_above_hull_meV_per_atom": 71, "magnetic_order": "ferromagnetic", "kind_of_order_is_decided_in_this_method": false}, "notes_on_the_results": {"notes": ["No value is given. PBEsol loses its moments, so the response would be of another state than the ground state's. Either state may be the real one.", "The remaining notes are on the crystal's structure and ground state.", "The magnetic order is undecided, since the lowest states are too close to rank with confidence. DFT often gives a metal weak moments that the real one lacks, so this one's may not be real."]}, "run_times": {"this_property": ["PBEsol single point, 3 runs (6 atoms): from 5 s (72 k-points, spin-polarised) to 20 s (768 k-points, spin-polarised) on 4 vCPUs (AMD EPYC), summing to 37 s.", "PBEsol relaxation (6 atoms, 294 k-points, 5 steps): 13 s on 4 vCPUs (AMD EPYC).", "Together these used 3.3 vCPU-minutes."]}}